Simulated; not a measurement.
{"formula": "PdSiS3", "space_group": "C2/m", "property": "surface energy and band edges", "of": {"face": "(1 0 0)", "termination": "S, with S at 0.65 Å and Pd at 0.87 Å beneath it as cut"}, "method": {"name": "r²SCAN+rVV10 on a slab, with HSE06 for the band edges that are marked so", "program": "dft", "known_error": "In our tests on ten faces, ionisation energies were on average 0.4 eV off in HSE06 and 0.8 in r²SCAN, and up to 1.1 and 1.7 too low (MgO), and seven faces' affinities 0.3 and 0.4 eV off on average, and up to 0.9 and 1.2; the surface energy is untested."}, "notes": ["Layers, chains or molecules can stay where the learned potential left them, with forces under the limit, so the outer atoms' moves are unsure.", "The cut breaks no bond between nearest neighbours.", "The slab is bare and stoichiometric. A learned potential (PET-OMat) chose its cut and starting positions, from which r²SCAN+rVV10 relaxed it, with its middle held. A reconstruction may have been missed.", "The remaining notes are on the crystal's structure and ground state.", "The gap in r²SCAN+rVV10 is typically 20 to 30% too narrow, by our tests."], "structure": {"cell": {"a": 14.015, "b": 3.403, "c": 9.081, "beta": 106.8}, "sites": [["Pd", "4i", 0.1103, 0, 0.4735], ["Si", "4i", 0.4153, 0, 0.196], ["S", "4i", 0.1262, 0, 0.9548], ["S", "4i", 0.3251, 0, 0.3495], ["S", "4i", 0.4264, 0, 0.71]], "relaxed_in": "r²SCAN+rVV10", "starting_structure": "a calculated one, made by putting other elements into a structure from the Materials Project or the Crystallography Open Database and relaxing it with the learned potential PET-OMat", "slab": {"atoms": 30, "thickness_A": 20.1, "surface_cell": {"a": 3.4, "b": 9.08, "gamma": 90.0}}}, "values": {"surface_energy_J_per_m2": 0.17, "ionisation_energy_eV": 6.12, "electron_affinity_eV": 4.78, "ionisation_energy_hse06_eV": 6.73, "electron_affinity_hse06_eV": 4.4, "gap_at_face_eV": 1.33, "tensile_surface_stress_averaged_over_directions_N_per_m": 0.0, "outer_atoms_move_out_from_slab_middle_A": {"S": 0.01}}, "ground_state": {"method": "r²SCAN+rVV10", "program": "dft", "energy_above_hull_meV_per_atom": 16, "magnetic_order": "none"}, "run_times": {"this_property": ["The learned potential PET-OMat, first guess at the structure, which DFT may not use (10 atoms): 10 s on 4 vCPUs (Intel Xeon).", "The learned potential PET-OMat, screening and relaxations of candidate slabs, 3 runs (at most 128 atoms): from 28 s (1 face) to 3.9 min (15 faces) on 16 vCPUs (AMD EPYC), summing to 4.9 min.", "r²SCAN+rVV10 relaxation in a fixed cell, 3 runs (cell with vacuum): from 29 s (20 atoms, 10 k-points, 4 steps) to 47 s (20 atoms, 15 k-points, 9 steps) on 4 vCPUs (Intel Xeon), summing to 1.9 min.", "r²SCAN+rVV10 single point, 6 runs: from 5 s (10 atoms, 54 k-points) to 39 s (30 atoms, 18 k-points, cell with vacuum) on 4 vCPUs (Intel Xeon), summing to 1.9 min.", "r²SCAN+rVV10 relaxation in a fixed cell, 3 runs (cell with vacuum): from 10 s (30 atoms, 10 k-points, 2 steps) to 30 s (40 atoms, 10 k-points, 4 steps) on 16 vCPUs, summing to 56 s.", "r²SCAN+rVV10 single point, 3 runs (18 k-points, cell with vacuum): from 10 s (30 atoms) to 23 s (40 atoms) on 16 vCPUs (Intel Xeon), summing to 50 s.", "r²SCAN+rVV10 single point, 3 runs (8 k-points, cell with vacuum): from 13 s (20 atoms) to 26 s (30 atoms) on 4 vCPUs (Intel Xeon), summing to 56 s.", "r²SCAN+rVV10 single point with band energies, 3 runs (18 k-points, cell with vacuum): from 18 s (30 atoms, bands at 23 k-points) to 57 s (40 atoms, bands at 25 k-points) on 16 vCPUs (Intel Xeon), summing to 1.8 min.", "r²SCAN+rVV10 single point with band energies, 2 runs (10 atoms, bands at 1 k-point): 5 s (36 k-points) and 6 s (81 k-points) on 4 vCPUs (Intel Xeon).", "HSE06 single point with band energies (10 atoms, 81 k-points, bands at 4 k-points): 14 s on 16 vCPUs (AMD EPYC).", "HSE06 single point, 3 runs (8 k-points, cell with vacuum): from 23 s (20 atoms) to 48 s (30 atoms) on 16 vCPUs (Intel Xeon), summing to 97 s.", "Together these used 3.1 vCPU-hours.", "These runs were for 3 cuts of its faces together."]}}